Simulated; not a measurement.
{"formula": "SrZnSn2", "space_group": "P2_1/m", "property": "Mössbauer parameters", "of": {"nucleus": "119Sn"}, "method": {"name": "r²SCAN", "program": "dft", "known_error": "In our tests its isomer shifts missed 27 measured ones by 0.12 mm/s on average, and its splittings were typically a quarter off, and too large for tin(II)."}, "notes": ["The parameters are for atoms at rest. Velocities are for the γ ray of 23.87 keV. The splitting has the sign of eQVzz, for the excited level's tabulated quadrupole moment Q of −132 mb (Stone, IAEA, INDC(NDS)-0833, 2021). A site's number counts its element's sites in the structure's order.", "The isomer shift is against CaSnO₃ or SnO₂, from the density at the nucleus by a straight line that is fitted to the measured shifts of 27 sites. How well it ranks similar crystals hasn't been tested.", "Spin–orbit coupling is left out, which can move the gradients at and beside Sn. In our tests it moved some heavy elements' by next to nothing, and Bi's in Bi₂Se₃ by over half."], "structure": {"cell": {"a": 4.98, "b": 4.545, "c": 9.962, "beta": 104.06}, "sites": [["Sr", "2e", 0.1331, 0.25, 0.212], ["Zn", "2e", 0.3426, 0.25, 0.6549], ["Sn", "2e", 0.3732, 0.25, 0.922], ["Sn", "2e", 0.7615, 0.25, 0.5046]], "relaxed_in": "r²SCAN", "starting_structure": "a calculated one from the Alexandria database"}, "values": {"sites": {"Sn1": {"isomer_shift_mm_per_s": 1.97, "quadrupole_splitting_mm_per_s": 1.03, "Vzz_1e21_V_per_m2": -11.7, "asymmetry": 0.65, "Vzz_axis": "at 43° to its shortest bond (to Zn)"}, "Sn2": {"isomer_shift_mm_per_s": 2.29, "quadrupole_splitting_mm_per_s": 1.58, "Vzz_1e21_V_per_m2": -17.8, "asymmetry": 0.67, "Vzz_axis": "at 56° to its shortest bond (to Zn)"}}, "mean_isomer_shift_mm_per_s": 2.13}, "ground_state": {"method": "r²SCAN", "program": "dft", "energy_above_hull_meV_per_atom": 14, "magnetic_order": "none"}, "notes_on_the_results": {"notes": ["By Löwdin's projections, Sn1's valence shell holds 1.38 s and 3.03 p electrons, of which the p orbital along the axis of Vzz holds 1.17 electrons, and the two across it 0.93 each on average; Sn2's valence shell holds 1.59 s and 3.12 p electrons, of which the p orbital along the axis of Vzz holds 1.24 electrons, and the two across it 0.94 each on average. These counts move charge from anions to cations, so they compare only between sites with like neighbours, and to about 0.03 electron. In our tests such counts followed large changes of a gradient, but not always those of about 10%. In a few test crystals an s electron was worth about +3.6 mm/s of shift, and a p electron −0.4."]}, "run_times": {"this_property": ["r²SCAN single point with electric field gradients, 2 runs (8 atoms): 16 s (910 k-points) and 24 s (1,764 k-points) on 16 vCPUs (AMD EPYC).", "r²SCAN single point (8 atoms, 384 k-points): 11 s on 16 vCPUs (AMD EPYC).", "Together these used 14 vCPU-minutes."]}}